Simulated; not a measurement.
{"property": "capture of carriers at a defect's level", "host": "β-Si₃N₄", "formula": "Si3N4", "space_group": "P6_3/m", "defect": "Ir on a site of Si", "symbol": "Ir_Si", "level": "(-2/-3)", "series": ["Capture at the levels of Ir_Si in β-Si₃N₄", "Capture at the (-2/-3) level of Ir_Si in β-Si₃N₄, alone and with a neighbouring defect", "Capture at the (-2/-3) level of defects on a site of Si in β-Si₃N₄", "Capture at the (-2/-3) level of Ir on a cation's site, in several hosts"], "method": "Every value is calculated by DFT, and not measured, in our plane-wave PAW DFT code. Each is under its method's name: the screened hybrid HSE06; DD-r²SCAN, which is r²SCAN with a share of 1/ε∞ = 0.248 of unscreened exact exchange; the middle-range hybrid HISS; or plain r²SCAN, whose gap is too narrow. The cell has 168 sites, on r²SCAN's lattice, with one mean-value k-point and smooth cutoffs centred on 480 eV (HSE06 and HISS) and 570 eV (DD-r²SCAN and r²SCAN). Each charge's start came from a search of many sites, shapes and spins in r²SCAN and HSE06. HSE06 relaxed those starts. To find two states that a downhill path joins, one charge's structure is then given the other charge and relaxed. Each method relaxed both states at those spins, and followed each along the line through the minima, with closed shells kept unpolarised. Lower electronic states were searched for at both minima's structures, and not at the other points. The points take a looser SCF tolerance than the default, which moved a test's energy by under 0.2 meV. Where the carrier leaves its orbital on the defect, the difference of the two curves is extended as a straight line. Levels have Kumagai and Oba's correction (Phys. Rev. B 89, 195205), and count from that method's own band edges. The ions beyond the cell are added, as a second vibration that a point charge displaces, to the relaxation energies, Huang–Rhys factors, light, barriers and cross-sections. Cross-sections follow Alkauskas, Yan and Van de Walle (Phys. Rev. B 90, 075202), on each method's anharmonic curves. All take HSE06's electron–phonon coupling with the bands within 26 meV of the edge, uncorrected for the cell's charge, and a point charge's Sommerfeld factor at HSE06's harmonic mean mass. That analysis is by our own code. There is no spin–orbit coupling, dispersion term, vibrational entropy or narrowing of the gap by vibrations.", "lab_check": {"result": "This kind missed most of the marks that were set before it was compared with measurements. Only its levels passed. The figures are HSE06's, mostly for Si, Ge and GaN, and no gate oxide or silicon nitride was checked.", "levels": "Passed in HSE06 and DD-r²SCAN, and missed in the other two. 55 of 57 were found, and missed by 0.13 eV on average (10% of the gap), and by up to 0.67. DD-r²SCAN's missed by 0.13, HISS's by 0.18 and r²SCAN's by 0.28. Differences within a host missed by 0.14 eV, which is 90% of their mean size, though those over 0.2 eV had the right sign in 93% of pairs. The only three in oxides (Ga₂O₃ and ZnO) were all about 0.4 eV too shallow (34 to 71% of their depth). HSE06's gaps of GaN and AlN are 8% too narrow, and the other hybrids' 5 to 16% too wide. Oxides' gaps may be further off.", "relaxation_energies": "Missed. 20 were too large by 0.17 eV on average (53% of the measured mean), as an offset and not a factor, and the other hybrids' were larger still. In GaN about 0.07 eV of that comes from how the measured ones are defined. Changes within a host were good to 28%, and those over 0.1 eV had the right sign in 96% of pairs. Ten phonon energies were 37% too low, largely as they leave out the ions beyond the cell.", "light": "Missed. All 16 energies were too low, by 0.45 eV on average (17%; DD-r²SCAN's missed by 12% and HISS's by 11%) and by up to 1.3 in ZnO, though changes over 0.2 eV within a host all had the right sign. Ten widths in GaN were within 11% on average, but their order was unreliable.", "cross_sections": "Missed badly. 30 of 44 got a value. The 16 that release under three times their relaxation energy were off by a median factor of 10, and by up to 10⁵. The other 14 were off by a median factor of about 6,000, and by up to 10¹⁰ or more, nearly all too low, as were all 7 at attractive centres.", "barriers": "Missed. The cross-sections' own had a value for only 11, which missed by 0.02 eV on average, or as much as their size. Of the 16 classical barriers on the curves, 8 were under 0.1 eV, and the rest were 0.12 to 2.3 eV. So a high barrier or a small cross-section here doesn't show that the real capture is slow."}, "known_error": "A random sample, of 69 levels of 25 defects, was repeated in HSE06 in a cell about twice as large, at one k-point. In gaps over 2 eV the levels moved by 0.3% of the gap on average, the relaxation energies by 1.5% of their mean and the barriers by 5% of theirs. In narrower gaps those were 1.3%, 7% and 27%, the last mostly in a few cases. Cross-sections typically moved under twofold, but at worst by over 10⁵ (in Ge). By the later, fuller set of those repeats, about one in nine distances between the minima, and one in seven Huang–Rhys factors, moved by 10% or more. Searching 26 crossings in all coordinates changed their barriers by about 20% of their mean, and lowered 5 by over 0.1 eV. In a small cell, VASP's HSE06 repeated 172 sums of the two relaxation energies to 0.3% of their mean in the wider gaps, and to 0.5% in the narrower. In one more it ended in another electronic state, and was 55% higher. A barrier that rests on an extended curve is rough. Searching 47 defects again, with three times the random moves, found a state that was over 0.1 eV lower at 5 of their 154 stable charges (3%), all in oxides.", "definitions": "Q is the mass-weighted distance along the straight line from the higher charge's minimum (x = 0) to the lower's (x = 1). A charge's relaxation energy is its energy at the other's structure above its own minimum. Its phonon energy is from the cell's curvature along Q about that minimum, and its Huang–Rhys factor counts the phonons in its relaxation. A barrier on the curves is the least classical energy at which the two states meet, with the carrier at its band's edge. Tunnelling or a crossing off the line can make a real activation energy far lower, and a repulsive centre's field adds to it. Marcus's is (released − λ)²/4λ, for the mean relaxation energy λ, where the two are within twofold. A capture is inverted if it releases more than the final charge's relaxation energy. Light's energies are vertical ones, between the level and that band's edge. They're given where they lie in the gap and both charges keep the carrier on the defect, and don't show that it glows. A width is at half height, for a Gaussian. It takes one vibration along the line for all those in the cell, and so is narrower than they would give wherever soft and stiff ones both take part. A cross-section is for direct capture by many phonons alone, into one final structure, and is the coefficient over √(3kT/m), with the density-of-states mass. It leaves out capture through excited or hydrogen-like states, other vibrations, Auger capture and light, so a real one can be far larger. The carrier is taken to be in its band, though many oxides trap holes by themselves. A host's atom between the sites, with an empty site beside it, has sometimes just swung aside by about 1 Å, with its bonds whole. A small v is a vacancy.", "notes_with_values_in_HSE06_unless_they_name_another_method": ["Some of these results are doubtful; see the notes after them."], "band_gap_eV": {"HSE06": 5.77, "DD-r²SCAN": 6.95, "HISS": 6.62, "r²SCAN": 4.99}, "level_above_valence_band_eV": {"HSE06": 4.21, "DD-r²SCAN": 4.95, "HISS": 4.98, "r²SCAN": 3.62}, "distance_between_the_minima_u½Å": {"HSE06": 5.1, "DD-r²SCAN": 4.84, "HISS": 4.81, "r²SCAN": 5.29}, "longest_move_of_an_atom_Å": {"HSE06": 0.76, "DD-r²SCAN": 0.74, "HISS": 0.74, "r²SCAN": 0.77}, "part_of_each_relaxation_energy_from_ions_beyond_the_cell_eV": 0.21, "states": [{"charge": -2, "net_spin_μB": 1, "structure_in_HSE06": "One Ir lies 0.42 Å from a 4-fold site of Si, with 4 N at 1.89 to 2.33 Å and 1 Si at 2.40 Å.", "relaxation_energy_eV": {"HSE06": 1.46, "DD-r²SCAN": 1.56, "HISS": 1.61, "r²SCAN": 1.43}, "phonon_energy_meV": {"HSE06": 26, "DD-r²SCAN": 28, "HISS": 28, "r²SCAN": 25}, "Huang_Rhys_factor": {"HSE06": 50.0, "DD-r²SCAN": 50.0, "HISS": 51.0, "r²SCAN": 50.0}}, {"charge": -3, "net_spin_μB": 0, "structure_in_HSE06": "One N lies between the sites, with 3 Si at 1.70 to 1.91 Å and 1 Ir at 2.09 Å. One Ir lies 0.49 Å from a 4-fold site of Si, with 4 N at 2.00 to 2.25 Å and 1 Si at 2.28 Å. A 3-fold site of N is empty, 1.01 Å from the N and 1.30 Å from the Ir. Those two atoms are 2.09 Å apart.", "relaxation_energy_eV": {"HSE06": 1.05, "DD-r²SCAN": 1.02, "HISS": 1.0, "r²SCAN": 1.02}, "phonon_energy_meV": {"HSE06": 47, "DD-r²SCAN": 48, "HISS": 49, "r²SCAN": 45}, "Huang_Rhys_factor": {"HSE06": 20.0, "DD-r²SCAN": 18.0, "HISS": 18.0, "r²SCAN": 20.0}}], "electron_capture": {"reaction": "Ir_Si(-2) + e⁻ → Ir_Si(-3)", "centre": "repulsive", "energy_released_eV": {"HSE06": 1.56, "DD-r²SCAN": 2.0, "HISS": 1.65, "r²SCAN": 1.37}, "Marcus's_barrier_eV": {"HSE06": 0.02, "DD-r²SCAN": 0.1, "HISS": 0.02, "r²SCAN": 0.0}, "emitted_light_eV": {"HSE06": 0.51, "DD-r²SCAN": 0.99, "HISS": 0.65, "r²SCAN": 0.35}, "its_width_at_0_K_eV": {"DD-r²SCAN": 0.41, "HISS": 0.41}, "absorbed_light_that_frees_the_carrier_eV": {"HSE06": 3.02, "DD-r²SCAN": 3.56, "HISS": 3.26, "r²SCAN": 2.8}, "doubts_on_the_cross_section": "With the coupling at Ir_Si(-2) instead, HSE06 gives 6.1e-24 cm². A point charge overstates the repulsion of so heavy or weakly screened a carrier.", "direct_multiphonon_cross_section_at_300_K_cm²": {"HSE06": 3.5e-20, "DD-r²SCAN": 1.4e-22, "HISS": 7.8e-21, "r²SCAN": 1.4e-19}, "its_range_among_the_hybrids_in_decades": 2.4, "in_HSE06": {"coupling_eV_per_u½Å": 0.033, "coupling_taken_at": "Ir_Si(-3)", "Sommerfeld_factor_at_300_K": 1.1e-05, "coefficient_at_300_K_cm³_per_s": 4.9e-13, "cross_section_cm²": {"150 K": 9.6e-22, "450 K": 2.1e-19}, "its_activation_energy_near_300_K_eV": 0.12}}, "hole_capture": {"reaction": "Ir_Si(-3) + h⁺ → Ir_Si(-2)", "centre": "attractive", "energy_released_eV": {"HSE06": 4.21, "DD-r²SCAN": 4.95, "HISS": 4.98, "r²SCAN": 3.62}, "barrier_rests_on_an_extended_curve_in": "HSE06, DD-r²SCAN and HISS", "barrier_on_the_curves_eV": {"HSE06": "over 2.5", "DD-r²SCAN": "over 2.5", "HISS": "over 2.5", "r²SCAN": "not found, as too few points count"}, "Marcus's_barrier_eV": {"HSE06": 1.74, "DD-r²SCAN": "over 2.5", "HISS": "over 2.5", "r²SCAN": 1.17}, "emitted_light_eV": {"HSE06": 2.75, "DD-r²SCAN": 3.39, "HISS": 3.37, "r²SCAN": 2.19}, "its_width_at_0_K_eV": {"HSE06": 0.49, "DD-r²SCAN": 0.5, "HISS": 0.5, "r²SCAN": 0.48}, "absorbed_light_that_frees_the_carrier_eV": {"HSE06": 5.26, "DD-r²SCAN": 5.97, "HISS": 5.98, "r²SCAN": 4.64}, "doubts_on_the_cross_section": "An attractive centre often captures much faster through its hydrogen-like states.", "direct_multiphonon_cross_section_at_300_K_cm²": {"HSE06": "under 1e-24", "DD-r²SCAN": "under 1e-24", "HISS": "under 1e-24"}, "in_HSE06": {"coupling_eV_per_u½Å": 0.082, "coupling_taken_at": "Ir_Si(-2)", "Sommerfeld_factor_at_300_K": 62.0}}, "agreement_between_methods": {"the_level_lies": {"in the gap's upper half": "HSE06, DD-r²SCAN, HISS and r²SCAN"}, "the_lower_barrier_on_the_curves_is": {"the electron's": "HSE06, DD-r²SCAN and HISS"}, "the_electron's_capture_is": {"inverted": "HSE06, DD-r²SCAN, HISS and r²SCAN"}, "the_hole's_capture_is": {"inverted": "HSE06, DD-r²SCAN, HISS and r²SCAN"}, "range_of_λ_among_the_hybrids_as_percent_of_its_mean": 4}, "atoms_in_HSE06": {"orbital_that_takes_the_carrier": "By Löwdin's projections at x = 0.43 and one k-point, which can make like atoms differ, it has 63% on Ir1 (mostly d), 10% on N1 (mostly p) and 9% on N2 (mostly p), and 1% on the half of the atoms that is furthest from the defect.", "bonds_and_near_distances_that_change_most_Å_from_-2_to_-3": ["N1–Si2 2.897 → 1.909", "N1–Ir1 1.894 → 2.093", "N6–Si2 1.746 → 1.943", "Si1–N1 1.689 → 1.835", "Si1–Ir1 2.403 → 2.279", "Si1–N4 1.753 → 1.832"], "columns": "atom | place at x = 0, in Å from the defect's middle | move to x = 1, in Å | moments at x = 0 and 1, in μB | Bader charges likewise", "nearest_atoms": ["Ir1 | 0.00 0.00 0.00 | -0.16 0.15 -0.01 | 0.65 0.00 | 0.62 0.16", "N1 | 0.08 1.28 -1.39 | 0.75 0.09 0.01 | 0.05 0.00 | -2.04 -2.18", "N2 | -1.48 -1.21 0.45 | -0.01 -0.07 0.03 | 0.09 0.00 | -2.08 -2.15", "N3 | 1.51 -1.17 0.43 | -0.09 0.11 -0.13 | 0.06 0.00 | -2.04 -2.01", "Si1 | 0.00 -0.07 -2.40 | 0.07 0.03 0.13 | 0.00 0.00 | 3.14 3.02", "N4 | -1.43 -1.08 -2.54 | 0.04 -0.04 -0.01 | 0.00 0.00 | -2.40 -2.38", "Si2 | 2.76 2.31 -1.03 | -0.23 -0.12 -0.06 | 0.00 0.00 | 3.19 3.18", "N5 | 2.84 1.36 -2.48 | 0.21 -0.03 -0.08 | 0.00 0.00 | -2.39 -2.38", "N6 | 4.19 3.33 -1.04 | -0.07 -0.02 -0.01 | 0.00 0.00 | -2.40 -2.35"]}, "curves_in_HSE06": {"columns": "x | Q in u½Å | the cell's energy in eV above its own minimum, of Ir_Si(-2) | of Ir_Si(-3). Brackets mark a point that the curve leaves out, as one charge's electrons are changing their state there or before it, and a dash one that wasn't obtained.", "points": ["-0.92 | -4.71 | 2.633 | (3.958)", "-0.71 | -3.63 | 1.432 | 2.777", "-0.49 | -2.52 | 0.633 | 1.897", "-0.28 | -1.42 | 0.182 | 1.292", "0.00 | 0.00 | 0.000 | 0.846", "0.14 | 0.73 | 0.039 | 0.727", "0.29 | 1.46 | 0.141 | 0.655", "0.43 | 2.19 | 0.286 | 0.591", "0.57 | 2.92 | 0.454 | 0.485", "0.71 | 3.64 | 0.646 | 0.305", "0.86 | 4.37 | 0.893 | 0.102", "1.00 | 5.10 | 1.252 | 0.000", "1.18 | 6.02 | (1.952) | 0.275", "1.26 | 6.41 | – | 0.632", "1.36 | 6.93 | – | 1.454", "1.45 | 7.39 | – | 2.671"]}, "host_crystal": {"primitive_cell_Å": ["0.0000 0.0000 -2.9061", "3.8027 -6.5865 0.0000", "-7.6055 0.0000 0.0000"], "supercell_matrix": [[0, 2, 1], [0, 1, -1], [-4, -1, 0]], "nearest_image_Å": 13.2, "means_over_directions_in_r²SCAN": {"optical_permittivity": 4.02, "static_permittivity": 7.75, "mean_longitudinal_optical_phonon_meV": 130}, "masses_of_one_band_and_valley_in_HSE06": {"electron": {"density_of_states": 0.71, "harmonic_mean": 0.47}, "hole": {"density_of_states": 1.0, "harmonic_mean": 0.96}}}, "notes_on_the_results": {"notes_with_values_in_HSE06_unless_they_name_another_method": ["This Ir_Si(-2) lies 0.05 eV above the lowest that was found at that charge. The level between the two charges' lowest states is at 4.26 eV from the valence band's edge.", "In the search for starts Ir_Si(-2) had another spin within 0.1 eV, so its spin is undecided.", "At the other charge's structure Ir_Si(-3) has a lower electronic state than the one whose values are given: by 0.07 eV in DD-r²SCAN (net spin 0 μB).", "In HSE06, DD-r²SCAN, HISS and r²SCAN an atom moves by over 0.6 Å, so one straight vibration describes the change only roughly."]}, "run_times": ["HSE06 relaxation and search for lower electronic states in our DFT code, 3 runs (168 atoms): 23 to 44 s each on one H200.", "HSE06 in our DFT code: both charges' relaxations, the points of both curves, and the searches for lower electronic states (168 atoms): 260 s on one H200.", "HSE06 relaxation of the perfect supercell, and band edges in the primitive cell, in our DFT code (168 atoms): 27 s on one H200.", "HSE06 electron–phonon couplings with the band edges in our DFT code (168 atoms): 92 s on one H200.", "DD-r²SCAN in our DFT code: both charges' relaxations, the points of both curves, and the searches for lower electronic states (168 atoms): 358 s on one H200.", "DD-r²SCAN relaxation of the perfect supercell, and band edges in the primitive cell, in our DFT code (168 atoms): 15 s on one H200.", "HISS in our DFT code: both charges' relaxations, the points of both curves, and the searches for lower electronic states (168 atoms): 267 s on one H200.", "HISS relaxation of the perfect supercell, and band edges in the primitive cell, in our DFT code (168 atoms): 37 s on one H200.", "r²SCAN in our DFT code: both charges' relaxations, the points of both curves, and the searches for lower electronic states (168 atoms): 1,150 s on 32 vCPUs (AMD EPYC).", "r²SCAN relaxation of the perfect supercell, and band edges in the primitive cell, in our DFT code (168 atoms): 10 s on 32 vCPUs (AMD EPYC)."]}